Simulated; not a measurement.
{"formula": "Y2Zn3Ga2", "space_group": "C2/m", "property": "optical response and colour of a metal", "method": {"name": "r²SCAN", "program": "dft", "known_error": "In our tests on 21 metals, its reflectance near 633 nm missed the measured one by 4 percentage points in the median, but by 19 to 28 in copper, TiN and AuAl₂, and in an earlier test by 38 in VN."}, "notes": ["The spectrum is that of independent particles, without local fields or spin–orbit coupling. The free electrons' damping isn't calculated, but taken as 0.1 eV. The transitions between bands are smeared by 0.1 eV, and their lifetimes, which would smooth peaks and dips, are left out.", "A reflectance is a flat surface's at normal incidence, and the colour is that of its mirror reflection in daylight. They and ε are means over polarisations. The film is free-standing and has that mean ε, and the sunlight is AM1.5G. The sphere is far smaller than the wavelength, and a value for a range is a mean over photon energy.", "The lowest plasmon is taken as the first energy at which ε₁ rises through zero with an ε₂ under 2, or under 5 if that zero is sharp. The strongest peak of energy loss can lie far higher. Over 8 eV ε₁ often grazes zero, so the plasmon can be many eV wide, and another zero could have counted. Its energy hasn't been tested against measurement."], "structure": {"cell": {"a": 10.433, "b": 4.255, "c": 6.511, "beta": 113.06}, "sites": [["Y", "4i", 0.3473, 0, 0.2343], ["Zn", "2a", 0, 0, 0], ["Zn", "4i", 0.0894, 0, 0.4169], ["Ga", "4i", 0.3515, 0, 0.7494]], "relaxed_in": "r²SCAN", "starting_structure": "a calculated one from the Alexandria database"}, "values": {"unscreened_plasma_energy_of_free_electrons_eV": 4.51, "least_unscreened_plasma_energy_over_polarisations_eV": 3.97, "polarisation_of_plasmon_and_onset": "in the direction in which the crystal conducts best", "lowest_plasmon_eV": 13.69, "interband_onset_eV": null, "reflectance_percent": {"450 nm": 52, "550 nm": 52, "633 nm": 53, "650 nm": 53}, "permittivity_at_633_nm": {"ε1": -0.84, "ε2": 21}, "interband_ε2": {"0.5 eV": 51, "0.75 eV": 33, "1 eV": 26, "1.25 eV": 24, "1.5 eV": 24, "2 eV": 20, "3 eV": 15, "5 eV": 7.8}, "plasmonic_quality_−ε1/ε2_at_633_nm": 0.04, "colour_CIELAB": {"L*": 78, "a*": 1, "b*": 1, "C*": 1}, "sunlight_absorbed_by_an_opaque_piece_percent": 43, "daylight_through_a_10_nm_film_percent": 25, "width_of_hyperbolic_range_eV": 0.0, "absorption_of_a_small_sphere_in_water_um2_per_um3": {"400 to 700 nm": 14, "700 to 1350 nm": 6.1}, "mean_interband_ε2_from_800_to_2500_nm": 29}, "ground_state": {"method": "r²SCAN", "program": "dft", "energy_above_hull_meV_per_atom": 64, "magnetic_order": "none"}, "notes_on_the_results": {"notes": ["The free electrons' plasma energy is 4.51 eV (5.0 along b, 4.5 at 48° from a and 4.0 at 25° from c). The plasmon is given for light polarised in the direction in which the crystal conducts best. That polarisation's ε₁ first rises through zero at 1.53 eV, but with an ε₂ of 18 that is too damped to count as a plasmon. The lowest zero that is sharp, or has little loss, is the plasmon at 13.69 eV.", "For light polarised in the direction in which the crystal conducts best, the ε₂ of the transitions between bands is already over 1 at 0.3 eV, the lowest energy that is looked at, so no onset is given. A clear window, in which it stays under 1 just above the plasmon, is looked for only where the plasmon lies under 5 eV.", "At 633 nm, by axis, ε is −10 + 29i at 54° from a, 2.5 + 18i along b and 5.2 + 15i at 31° from c. Depending on the polarisation, the reflectance runs from 44 to 66%, a contrast of 23 points by the unrounded values.", "The absorption of a small sphere of it in water has no strong, clear peak between 0.5 and 5 eV, but rises to 68 μm² per μm³ by 5 eV. The sphere's plasmon needs ε₁ near −3.5 and a small ε₂.", "From 1.02 eV to 3.72 eV, ε₁ is negative for one polarisation and positive for another. But to count as hyperbolic it has to be larger in size than ε₂ in both, and no such range is 0.05 eV wide. Within that stretch it comes nearest at 2.68 eV, where ε is −6.1 + 15i at 55° from a and 6.4 + 13i at 32° from c."]}, "run_times": {"this_property": ["r²SCAN single point with independent-particle optics (7 atoms, 480 k-points, 240-point k-mesh for the optics, 94 bands, k·p interpolation between the k-points): 88 s on 4 vCPUs (Intel Xeon)."]}}